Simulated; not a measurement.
{"film": "amorphous In–Ga oxide (In:Ga = 3:1)", "defect": "one added H", "method": "Plane-wave PAW DFT in VASP 6.6.1, with the potentials In_d, Ga_d_GW, Zn, O and H, at 450 eV, in a periodic amorphous cell of about 72 metal atoms, made self-consistent at the one k-point (¼, ¼, ¼). Each run begins with a rough one in PBEsol, which in a charged cell gives a BRMIX warning, as it starts from neutral atoms. Every run is a single point at a structure that r²SCAN relaxed in our DFT code, in a cell that a learned potential had quenched. A defect's structure is a minimum from a search about one site. It needn't be the lowest there, nor its charge the stable one. The cell has one defect for about 100 O, and a uniform background cancels any charge. Its O are matched to the perfect film's by the least movement, which also names any vacant site, and a distance from the defect is from the nearest of that site and its H. The O K edge is the absorption of X-rays by one O's 1s electron, in the dipole approximation, as the mean of three polarisations. The cell is made self-consistent, without spin, with a whole 1s electron or half of one taken from that O and from the cell, in the meta-GGA r²SCAN or LAK. With that density held, the empty levels are found at four special k-points. A line's energy is its level, plus the cost in total energy of the whole hole in the same functional, plus one constant for each method, which puts crystalline ZnO's highest peak at 537.6 eV, the median of seven published spectra, which span 1.1 eV. Lines are Gaussians, 1 eV wide at half height, and there are no vibrations or excitations of a second electron. Everything is for 528 to 548 eV. The edge is where the cross-section first reaches 0.25 Mb, the mean energy is weighted by it, and a peak is a maximum that stands out by 3% of the highest. An initial-state shift is the depth of r²SCAN's 1s level with no hole, less the mean in the perfect cell. For that, the levels of the half of the atoms that lie furthest from the defect are aligned with the perfect cell's. The O is the hydroxyl's, or at a vacancy the one within 4 Å whose level the vacancy changes most, up or down. It's compared with the O at the same site of the perfect film. A film's spectrum would be the mean over all its O. The initial-state shifts aren't corrected for the charged defect's periodic images or background. In, Ga and Zn count as bonded to O within 2.65, 2.35 and 2.5 Å, and to H within 2.45, 2.2 and 2.25, and H to O within 1.3.", "film's_making": "The film is modelled by 8 cubic, periodic and stoichiometric cells of 180 atoms, with no surface and no hydrogen of their own. A learned potential cooled each from a melt, at 10 K/ps from 1,900 to 700 K, at no pressure. r²SCAN relaxed the cells to zero pressure, though a cube keeps a shear stress of about 1 GPa, and aged them: it put a vacancy (neutral, and +2) or a proton at each O, or a hydride beside each metal atom, relaxed, undid that and relaxed again, and kept any form that was over 0.04 eV lower with no O–O or metal–metal bond. A wider search can still find lower ones. A sputtered or ALD film isn't made so, and its structure may differ.", "known_errors": "At three sites in r²SCAN with a whole hole, a 3×3×3 mesh in place of the four k-points changed the cross-section by 1% on average, and moved the edge and peaks by at most 0.1 eV, though a faint peak can come or go. No larger cell was tried, and no second code has repeated a spectrum.", "lab_check": "Six measured peaks of crystalline β-Ga₂O₃, In₂O₃ and Mg(OH)₂ were compared with our nearest ones. On the scale that we had fixed beforehand, from the highest peaks of ZnO and MgO, r²SCAN's with a whole hole were 1.0 eV off on average, or 30% of the peaks' spacing, which misses our bar of 15%. That matched different peaks of MgO, so after seeing the spectra we set the scale here on ZnO alone. On it the miss is 0.5 eV (15%) with a whole hole in either functional, which is no fresh test. Half a hole does as well on the oxides, but gives no separate first peak in the hydroxide. The heights weren't checked, and we found no measured spectrum of a film like these or of a defect.", "series": "O K edges: added H atoms in amorphous In–Ga oxide (In:Ga = 3:1)", "cell": {"name": "cell 8, site 176", "atoms_with_no_defect": "In54 Ga18 O108", "side_Å": 13.25, "film's_density_g/cm³": 6.51}, "charge": "+1", "hydrogen_is": "a hydroxyl", "atoms_within_4_Å_of_the_defect_or_described_below,_by_their_numbers_in_this_cell,_xyz_in_Å": "H 180: 0.00 0.00 0.00; O 176: 0.82 -0.38 0.36; O 141: -1.31 1.64 0.24; O 146: -1.90 -0.82 1.21; Ga 66: -0.06 2.20 -1.09; O 151: 0.52 0.86 -2.25; In 14: -0.27 -2.04 1.39; In 32: -0.99 0.94 2.19; In 8: 2.00 -0.58 -1.55; O 118: 1.37 2.64 0.02; O 164: -2.24 -0.42 -2.13; In 6: 2.48 1.42 1.32; In 31: -3.18 -0.23 -0.25; O 73: -0.21 -3.31 -0.48; O 138: -0.14 -0.93 3.25; O 173: 1.07 1.47 2.88; O 147: 0.87 -1.86 -2.97; O 174: 3.62 0.28 -0.09; In 5: -0.67 -0.42 -3.60; O 133: 2.97 -2.15 -0.59; O 97: -1.41 3.08 -2.00; O 172: 3.18 -0.39 2.34", "O": "atom 176", "is": "a hydroxyl's O", "neighbours_(and_how_many_O_each_metal_has)": "In at 2.25 Å (6 O), In at 2.25 Å (6 O), In at 2.63 Å (6 O); H at 0.972 Å", "from_the_defect_Å": 0.97, "in_the_perfect_film": "In at 2.13 Å (6 O), In at 2.21 Å (6 O), In at 2.31 Å (6 O), In at 2.64 Å (7 O)", "moved_from_there_Å": 0.22, "initial-state_shift_in_r²SCAN_eV": 0.87, "of_which_the_change_from_the_perfect_film_eV": 1.28, "absorption_in_the_perfect_film": {"cross-section_in_Mb_at_every_0.5_eV_from_528_eV": {"r²SCAN, whole hole": "0.00 0.00 0.00 0.01 0.02 0.07 0.15 0.32 0.62 0.98 1.16 0.94 0.67 0.54 0.54 0.71 0.82 0.76 0.74 0.73 0.66 0.60 0.56 0.55 0.54 0.52 0.47 0.39 0.32 0.29 0.30 0.31 0.29 0.29 0.28 0.25 0.24 0.26 0.27 0.29 0.31", "r²SCAN, half a hole": "0.00 0.00 0.01 0.02 0.06 0.11 0.19 0.35 0.60 0.99 1.22 1.04 0.76 0.59 0.69 0.88 0.89 0.90 0.96 0.91 0.82 0.77 0.75 0.73 0.73 0.70 0.61 0.47 0.38 0.38 0.39 0.37 0.35 0.33 0.30 0.28 0.29 0.29 0.31 0.32 0.32", "LAK, whole hole": "0.00 0.00 0.00 0.01 0.03 0.08 0.16 0.32 0.62 0.95 1.12 0.93 0.67 0.56 0.55 0.69 0.79 0.73 0.70 0.68 0.62 0.56 0.54 0.54 0.53 0.51 0.47 0.40 0.33 0.29 0.31 0.31 0.29 0.28 0.27 0.25 0.24 0.26 0.27 0.28 0.30"}, "peaks_in_eV_(and_Mb)": {"r²SCAN, whole hole": "533.0 (1.16), 536.0 (0.82)", "r²SCAN, half a hole": "533.0 (1.22), 537.0 (0.96)", "LAK, whole hole": "533.0 (1.12), 536.0 (0.79)"}, "edge_eV": {"r²SCAN, whole hole": 531.34, "r²SCAN, half a hole": 531.22, "LAK, whole hole": 531.32}, "mean_energy_eV": {"r²SCAN, whole hole": 537.78, "r²SCAN, half a hole": 537.9, "LAK, whole hole": 537.79}}, "absorption_with_the_defect": {"cross-section_in_Mb_at_every_0.5_eV_from_528_eV": {"r²SCAN, whole hole": "0.00 0.00 0.00 0.00 0.00 0.00 0.00 0.00 0.01 0.05 0.11 0.24 0.51 0.90 1.34 1.60 1.41 1.02 0.81 0.92 1.07 0.97 0.74 0.63 0.58 0.54 0.50 0.48 0.45 0.41 0.37 0.35 0.33 0.29 0.28 0.28 0.30 0.32 0.33 0.36 0.39", "r²SCAN, half a hole": "0.00 0.00 0.00 0.00 0.00 0.00 0.00 0.01 0.03 0.06 0.12 0.23 0.40 0.66 0.88 0.88 0.90 1.06 1.15 1.22 1.29 1.29 1.13 0.95 0.83 0.75 0.73 0.69 0.62 0.54 0.49 0.46 0.40 0.36 0.33 0.34 0.36 0.37 0.39 0.41 0.42", "LAK, whole hole": "0.00 0.00 0.00 0.00 0.00 0.00 0.00 0.00 0.01 0.04 0.10 0.21 0.44 0.83 1.33 1.71 1.53 1.04 0.77 0.82 1.01 0.97 0.75 0.60 0.55 0.52 0.49 0.47 0.45 0.41 0.38 0.35 0.34 0.31 0.29 0.28 0.28 0.30 0.32 0.34 0.38"}, "peaks_in_eV_(and_Mb)": {"r²SCAN, whole hole": "535.5 (1.60), 538.0 (1.07)", "r²SCAN, half a hole": "538.2 (1.31)", "LAK, whole hole": "535.6 (1.73), 538.1 (1.03)"}, "edge_eV": {"r²SCAN, whole hole": 533.52, "r²SCAN, half a hole": 533.57, "LAK, whole hole": 533.61}, "mean_energy_eV": {"r²SCAN, whole hole": 538.85, "r²SCAN, half a hole": 539.48, "LAK, whole hole": 538.85}}, "change_from_the_perfect_film_eV": {"edge": {"r²SCAN, whole hole": 2.18, "r²SCAN, half a hole": 2.36, "LAK, whole hole": 2.29}, "mean energy": {"r²SCAN, whole hole": 1.07, "r²SCAN, half a hole": 1.58, "LAK, whole hole": 1.06}}, "run_times": ["r²SCAN ground state, with core levels and field gradients, in VASP, 2 runs (180 to 181 atoms): 496 to 634 s each on 16 vCPUs (AMD EPYC).", "r²SCAN single point with a core hole, and its absorption at that density, in VASP, 2 runs (180 to 181 atoms): 2,502 to 2,559 s each on 16 vCPUs (AMD EPYC).", "r²SCAN single point with half a core hole, and its absorption at that density, in VASP, 2 runs (180 to 181 atoms): 2,962 to 3,221 s each on 16 vCPUs (AMD EPYC).", "LAK single point with a core hole, and its absorption at that density, in VASP, 2 runs (180 to 181 atoms): 2,678 to 2,909 s each on 16 vCPUs (AMD EPYC, Intel Xeon).", "LAK ground state, with core levels and field gradients, in VASP, 2 runs (180 to 181 atoms): 901 to 1,321 s each on 16 vCPUs (AMD EPYC, Intel Xeon)."]}